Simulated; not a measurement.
{"formula": "Y2AuO2", "space_group": "I4/mmm", "property": "Bader charges", "method": {"name": "r²SCAN, with Bader's analysis of the density", "program": "our DFT code", "known_error": "In our tests on over 100 crystals, our DFT code's and VASP's mean charges of an element differed by 0.01 e in the median, and by about 0.3 e at most, in perchlorates, where our DFT code's match a calculation with all the electrons."}, "notes": ["A Bader charge is not an oxidation state: in a salt it's usually smaller, and in an alloy it also counts how the atoms share the space.", "Our own script averages the atoms' charges, and gives any maximum of the density on a bond between two like atoms of a non-metal or metalloid to those atoms.", "Electrons between the atoms, as in an electride, count as an atom's unless the density has a maximum there.", "The values leave out spin–orbit coupling."], "structure": {"cell": {"a": 3.865, "c": 11.898}, "sites": [["Y", "4e", 0, 0, 0.3425], ["Au", "2a", 0, 0, 0], ["O", "4d", 0, 0.5, 0.25]], "relaxed_in": "r²SCAN", "starting_structure": "a calculated one from the Alexandria database"}, "values": {"mean_charges_e": {"Y": 2.08, "Au": -1.33, "O": -1.42}, "mean_basin_volumes_Å3": {"Y": 13.8, "Au": 35.2, "O": 13.0}}, "ground_state": {"method": "r²SCAN", "program": "our DFT code", "energy_above_hull_meV_per_atom": 49, "magnetic_order": "none"}, "run_times": {"this_property": ["Our DFT code, r²SCAN single point with Bader charges (5 atoms, 972 k-points): 10 s on 4 vCPUs (AMD EPYC)."]}}